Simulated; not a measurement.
{"formula": "TaPtAl", "space_group": "F-43m", "property": "band gap", "method": {"name": "HSE06, without phonons or spin–orbit coupling, but for the values that name the coupling", "program": "dft", "known_error": "In our tests on nine compounds of Pd, Pt or Ir without moments, none an oxide, fluoride or chloride, HSE06 missed the measured gap by 0.3 eV on average, either way."}, "notes": ["The change that spin–orbit coupling makes to the gap is from HSE06 made self-consistent with it."], "values": {"band_gap_eV": 1.21, "gap_type": "direct", "valence_top_at": "X", "conduction_bottom_at": "X", "least_direct_gap_eV": 1.21, "band_gap_with_spin_orbit_eV": 1.12, "gap_type_with_spin_orbit": "indirect", "least_direct_gap_with_spin_orbit_eV": 1.17}, "structure": {"cell": {"a": 6.035}, "sites": [["Ta", "4a", 0, 0, 0], ["Pt", "4c", 0.25, 0.25, 0.25], ["Al", "4b", 0.5, 0.5, 0.5]], "relaxed_in": "r²SCAN", "starting_structure": "a calculated one from the Alexandria database"}, "ground_state": {"method": "r²SCAN", "program": "dft", "energy_above_hull_meV_per_atom": 26, "band_gap_eV": 0.82, "band_gap_with_spin_orbit_eV": 0.71, "magnetic_order": "none"}, "run_times": {"this_property": ["HSE06 single point with band energies (3 atoms, 7×7×7 k-mesh, bands at 4 k-points): 15 s on 16 vCPUs (AMD EPYC).", "HSE06 single point (3 atoms, 4×4×4 k-mesh): 8 s on 16 vCPUs (AMD EPYC).", "HSE06+SOC single point (3 atoms, 4×4×4 k-mesh): 14 s on 16 vCPUs (AMD EPYC).", "Together these used 9.9 vCPU-minutes."]}}